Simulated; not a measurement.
{"series": "Rh(chd)* (chd is 1,3-cyclohexadiene, C6H8), on the clean faces of conductors", "what_changes": "the face", "about": "These values are gathered from the members' own records, and the series may have further members that aren't given here. A pair of members is compared in the methods that have both. The methods disagree on it if two put it in opposite orders, each by more than any stated margin, and it's otherwise too close to tell if one is within that margin. Signs are counted likewise. A percentage is null where the mean size is within the margin. Agreement between methods doesn't show that they're right.", "quantities": [{"quantity": "the energy of Rh(solid) + 6 CH4(g) → Rh(chd)* + 8 H2(g), in eV", "methods_and_checks": ["Plane-wave PAW DFT. rev-vdW-DF2 made the structures and vibrations, from starts that learned potentials proposed, and r²SCAN+rVV10, optB88-vdW and RPBE are single points on those structures. optB88-vdW is close kin to rev-vdW-DF2, so their agreement shows little, and RPBE has no dispersion, so it binds large fragments too weakly. A star marks what is adsorbed. Each fragment is alone in its cell on a clean face, where a film that grows is crowded and rough. Energies are electronic, with no zero-point energy unless they say so. Against 9 binding energies of H, O and small molecules on Ru, Rh and Ir, derived from measurements, the mean absolute error was 0.33 eV (29% of the mean size) in rev-vdW-DF2, 0.49 (43%) in r²SCAN+rVV10, 0.33 (29%) in optB88-vdW and 0.29 (25%) in RPBE. In rev-vdW-DF2, all of them were too strong. RPBE's error is mostly that of NH₃ and two alkanes, which it binds too weakly or not at all. In rev-vdW-DF2, 7 differences between them of over 0.2 eV (0.61 on average) were 25% off, and 100% had the right sign. So rev-vdW-DF2 missed our pass mark (0.2 eV and 25%, with differences under 50% off and 85% right in sign). Trends between faces are barely tested. No measured case had a halogen, a precursor or a large ligand, or was on Mo or a compound. In all 26 whole reactions that were checked against tabulated enthalpies (of metal halides, carbonyls and RuO₄), all four methods put the way from the gaseous precursor to the film too far uphill, by a mean 1.6 to 1.9 eV a molecule (47% to 57% of the mean size). Their spread doesn't show this error, and how it's shared among the steps is unknown."], "members": [{"member": "Rh(100)", "rev-vdW-DF2": 4.8, "r²SCAN+rVV10": 5.24, "optB88-vdW": 4.79, "RPBE": 6.91}, {"member": "Rh(111)", "rev-vdW-DF2": 5.57, "r²SCAN+rVV10": 6.17, "optB88-vdW": 5.49, "RPBE": 7.08}, {"member": "Rh(211)", "rev-vdW-DF2": 4.07, "r²SCAN+rVV10": 4.51, "optB88-vdW": 4.05, "RPBE": 6.22}], "agreement": {"margin": 0.05, "all methods but RPBE": {"on_each_member's_sign": {"agree": 3, "disagree": 0}, "on_each_pair's_order": {"agree": 3, "disagree": 0}}, "all methods": {"on_each_member's_sign": {"agree": 3, "disagree": 0}, "on_each_pair's_order": {"agree": 3, "disagree": 0}}, "r²SCAN+rVV10 against rev-vdW-DF2": {"on_each_member's_sign": {"agree": 3, "disagree": 0}, "on_each_pair's_order": {"agree": 3, "disagree": 0}, "mean_difference": 0.493, "mean_absolute_difference_as_percent_of_the_mean_size": 10.2, "mean_absolute_difference_in_changes_between_members_as_percent_of_their_mean_size": 10.7}, "optB88-vdW against rev-vdW-DF2": {"on_each_member's_sign": {"agree": 3, "disagree": 0}, "on_each_pair's_order": {"agree": 3, "disagree": 0}, "mean_difference": -0.0367, "mean_absolute_difference_as_percent_of_the_mean_size": 0.8, "mean_absolute_difference_in_changes_between_members_as_percent_of_their_mean_size": 4.7}, "RPBE against rev-vdW-DF2": {"on_each_member's_sign": {"agree": 3, "disagree": 0}, "on_each_pair's_order": {"agree": 3, "disagree": 0}, "mean_difference": 1.92, "mean_absolute_difference_as_percent_of_the_mean_size": 40.0, "mean_absolute_difference_in_changes_between_members_as_percent_of_their_mean_size": 42.7}}}]}